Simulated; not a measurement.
{"formula": "Y4CuSn8", "space_group": "Pmm2", "property": "electric field gradients and quadrupole couplings", "method": {"name": "r²SCAN", "program": "dft", "known_error": "In our tests on 74 crystals, 83 quadrupole couplings of various elements lay typically 10% from the measured ones, and within 25% four times in five, though small ones can be far off."}, "notes": ["Spin–orbit coupling is left out, which can move the gradients at and beside Sn. In our tests it moved some heavy elements' by next to nothing, and Bi's in Bi₂Se₃ by over half."], "caution": "Some of these results are doubtful; see the notes after them.", "values": {"sites": null}, "structure": {"cell": {"a": 4.326, "b": 4.385, "c": 17.347}, "sites": [["Y", "1a", 0, 0, 0], ["Y", "1b", 0, 0.5, 0.4866], ["Y", "1c", 0.5, 0, 0.1993], ["Y", "1d", 0.5, 0.5, 0.7007], ["Cu", "1a", 0, 0, 0.773], ["Sn", "1a", 0, 0, 0.3454], ["Sn", "1a", 0, 0, 0.6306], ["Sn", "1b", 0, 0.5, 0.1608], ["Sn", "1b", 0, 0.5, 0.8569], ["Sn", "1c", 0.5, 0, 0.5201], ["Sn", "1c", 0.5, 0, 0.859], ["Sn", "1d", 0.5, 0.5, 0.0466], ["Sn", "1d", 0.5, 0.5, 0.3394]], "relaxed_in": "r²SCAN", "starting_structure": "a guess, made by putting other elements into another crystal's structure, and relaxing or resizing it with learned potentials"}, "ground_state": {"method": "r²SCAN", "program": "dft", "energy_above_hull_meV_per_atom": 24, "magnetic_order": "none"}, "notes_on_the_results": {"notes": ["The gradients are for atoms at rest. Vzz is the tensor's principal value of largest size, in 10²¹ V/m², and η its asymmetry. C_Q is the size of eQVzz/h, for ⁶³Cu, which has spin 3/2 and Q = −220 mb (Stone, IAEA, INDC(NDS)-0833, 2021). A site's number counts its element's sites in the structure's order. None is given as a value, since a gradient at Cu didn't settle.", "The gradient at Cu didn't settle, since its Vzz of about +0.09 changes by 0.11 on a coarser mesh of k-points.", "Vzz at other sites: Y1 +2.22, Y2 −1.09, Y3 −0.87 (with η = 0.95, so of unsure sign), Y4 +1.87, Sn1 −15.1, Sn2 −6.87, Sn3 +18.9, Sn4 −18.9, Sn5 +20.1 (with η = 0.98, so of unsure sign), Sn6 −19.2, Sn7 +16.1 (with η = 0.86, so of unsure sign), Sn8 −16.0.", "At another element's site that isn't called unsure, a coarser mesh of k-points may change the gradient by up to a quarter, or by 0.04 × 10²¹ V/m² where it is small."]}, "run_times": {"this_property": ["r²SCAN single point with electric field gradients, 2 runs (13 atoms): 22 s (256 k-points) and 36 s (576 k-points) on 16 vCPUs (AMD EPYC)."]}}